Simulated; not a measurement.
{"formula": "MgAu2", "space_group": "Cmcm", "property": "optical response and colour of a metal", "method": {"name": "r²SCAN", "program": "dft", "known_error": "In our tests on 21 metals, its reflectance near 633 nm missed the measured one by 4 percentage points in the median, but by 19 to 28 in copper, TiN and AuAl₂, and in an earlier test by 38 in VN."}, "notes": ["The spectrum is that of independent particles, without local fields or spin–orbit coupling. The free electrons' damping isn't calculated, but taken as 0.1 eV. The transitions between bands are smeared by 0.1 eV, and their lifetimes, which would smooth peaks and dips, are left out.", "A reflectance is a flat surface's at normal incidence, and the colour is that of its mirror reflection in daylight. They and ε are means over polarisations. The film is free-standing and has that mean ε, and the sunlight is AM1.5G. The sphere is far smaller than the wavelength, and a value for a range is a mean over photon energy. The dip is the lowest clear local minimum from 390 to 750 nm, and its place is only rough.", "r²SCAN puts the filled d bands of Au too high, so any transitions from them begin too low, in a true metal by some tenths of an eV.", "The lowest plasmon is taken as the first energy at which ε₁ rises through zero with an ε₂ under 2, or under 5 if that zero is sharp."], "values": {"unscreened_plasma_energy_of_free_electrons_eV": 7.78, "least_unscreened_plasma_energy_over_polarisations_eV": 7.64, "polarisation_of_plasmon_and_onset": "none, as they are those of the mean ε", "lowest_plasmon_eV": null, "interband_onset_eV": null, "reflectance_percent": {"450 nm": 63, "550 nm": 83, "633 nm": 86, "650 nm": 86}, "permittivity_at_633_nm": {"ε1": -19, "ε2": 7.9}, "dip_in_reflectance": {"wavelength_nm": 400, "reflectance_percent": 34}, "interband_ε2": {"0.5 eV": 63, "0.75 eV": 26, "1 eV": 18, "1.25 eV": 16, "1.5 eV": 24, "2 eV": 6.5, "3 eV": 3.9, "5 eV": 4.6}, "plasmonic_quality_−ε1/ε2_at_633_nm": 2.5, "colour_CIELAB": {"L*": 93, "a*": -4, "b*": 16, "C*": 16}, "sunlight_absorbed_by_an_opaque_piece_percent": 20, "daylight_through_a_10_nm_film_percent": 43, "width_of_hyperbolic_range_eV": 0.0, "absorption_of_a_small_sphere_in_water_um2_per_um3": {"400 to 700 nm": 33, "700 to 1350 nm": 2.4}, "mean_interband_ε2_from_800_to_2500_nm": 25}, "structure": {"cell": {"a": 8.827, "b": 4.919, "c": 4.834}, "sites": [["Mg", "4c", 0, 0.212, 0.25], ["Au", "8g", 0.1615, 0.7065, 0.25]], "relaxed_in": "r²SCAN", "starting_structure": "a calculated one from the Alexandria database"}, "ground_state": {"method": "r²SCAN", "program": "dft", "energy_above_hull_meV_per_atom": 5, "magnetic_order": "none"}, "notes_on_the_results": {"notes": ["The free electrons' plasma energy is 7.78 eV (7.7 along a, 7.6 along b and 8.0 along c). The mean ε₁ first rises through zero at 3.16 eV, but with an ε₂ of 5.8 that is too damped to count as a plasmon. The mean ε has no plasmon up to 22 eV. By axis, the lowest plasmons are: 2.99 eV along a, none under 8 eV (a zero at 6.72 eV is too damped) along b and none under 8 eV (a zero at 6.90 eV is too damped) along c.", "Up to 8 eV, the mean ε₂ of the transitions between bands has local peaks of 24 at 1.5 eV and 7.6 at 3.5 eV. It is already over 1 at 0.3 eV, the lowest energy that is looked at, so no onset is given.", "At 633 nm, depending on the polarisation, it reflects 89% along a, 83% along b and 84% along c, a contrast of 6 points.", "Between 0.5 and 5 eV, a small sphere of it in water absorbs with its most prominent peak at 2.84 eV, where its cross-section for each volume is 77 μm² per μm³ and ε is −2.3 + 2.7i for the polarisation that absorbs most. By 5 eV that cross-section has risen further, to 104. The sphere's plasmon needs ε₁ near −3.5 and a small ε₂.", "From 3.00 eV to 3.39 eV, ε₁ is negative for one polarisation and positive for another, and that is the widest of several such stretches. But to count as hyperbolic it has to be larger in size than ε₂ in both, and no such range is 0.05 eV wide. Within that stretch it comes nearest at 3.09 eV, where ε is 1.6 + 4.5i along a, −1.2 + 4.7i along b and −2.0 + 5.3i along c."]}, "run_times": {"this_property": ["r²SCAN single point with independent-particle optics (6 atoms, 640 k-points, 320-point k-mesh for the optics, 82 bands, k·p interpolation between the k-points): 85 s on 4 vCPUs (Intel Xeon)."]}}